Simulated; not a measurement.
{"material": "amorphous Ge₂₆Se₃₈Te₃₆", "nominal_atomic_percent": {"Ge": 26.0, "Se": 38.0, "Te": 36.0}, "how_its_cells_were_made": "A learned potential (a NEP) cooled 6 melts of about 100 atoms (starting temperature 1200 K) at 0.7 K/ps, under 0.3 GPa, and another, PET-MAD, annealed them. VASP, in r²SCAN+rVV10 without spin, then relaxed each glass's atoms and volume at 0 K. The melts were cooled under a load, which was chosen to bring six trial glasses near their measured densities. So fast a quench leaves more disorder than a real glass has, and the composition may really crystallise or unmix.", "cells": 6, "density": {"method": "The volume that VASP's r²SCAN+rVV10 gave after the learned potential's quench.", "known_error": "It was about 4% under the measured density in 32 chalcogenide glasses and films.", "g_per_cm3": 4.77}, "thermal_conductivity": {"method": "Calculated by the harmonic theory of Allen and Feldman, in r²SCAN+rVV10 without spin, by our plane-wave PAW DFT code. That relaxed each cell's atoms again at its volume, to 0.003 eV/Å, and found its force constants by perturbation theory, at 300 eV and Γ. They were interpolated to 4×4×4 wavevectors, with the long-ranged forces of the Born charges. Those forces are left out in cells 2 and 3, where the filled and empty levels at that k-point, which may be a defect's, lie within 0.5 eV, and the levels there are smeared by 0.05 eV. A mode's diffusivity sums its couplings to the others by the heat flux, and we gave that sum's delta function a Gaussian's standard deviation of 0.33 to 0.34 meV, which is four spacings of the lower half of the modes. The modes have Bose–Einstein statistics, and the structure is frozen at every temperature. Anharmonicity, the long free paths of sound waves, any electrons' heat and a film's interfaces are left out.", "known_error": "It usually reads low, and it failed its check on changes. For about 35 chalcogenide glasses and films at room temperature, it gave a median of about 0.75 of the measured value, and 0.6 to 1.15 for eight in ten. Most bulk selenides read about 0.7, as did Ge₂Sb₂Te₅, the best-measured film, while one laboratory's films and two Te-rich glasses mostly read high. It followed the changes among bulk Ge–Ga–Se glasses, but among like tellurides it did worse than assuming none. Other temperatures are unchecked, and many such glasses soften or crystallise below 600 K.", "numerical_tests": "In tests on about ten chalcogenide cells, another k-point moved the value at 300 K by up to 4%, and the recommended 500 eV by about 1% at most. Leaving out the Born charges' forces lowered it by 2 to 6%. VASP's force constants, with our own sum, gave 7% more in one cell. Twice the atoms moved GeSe₂'s by −1 ± 3%.", "cautions": ["Some of these results are doubtful; see the notes after them."], "at_300_k_w_per_m_k": 0.127, "its_standard_error_over_the_cells": 0.002, "by_cell_at_300_k_w_per_m_k": {"1": 0.128, "2": 0.131, "3": 0.122, "4": 0.134, "5": 0.117, "6": 0.129}, "thermal_diffusivity_at_300_k_mm2_per_s": 0.106, "by_temperature_w_per_m_k": {"100 K": 0.117, "150 K": 0.123, "200 K": 0.125, "250 K": 0.126, "300 K": 0.127, "400 K": 0.127, "500 K": 0.128, "600 K": 0.128}, "notes_on_the_results": {"cautions": ["In cell 3, some interpolated modes away from Γ are imaginary, and are left out."]}}, "minimum_thermal_conductivity": {"method": "Cahill and Pohl's formula, for comparison, with the speeds of sound from Voigt's averages of VASP's r²SCAN+rVV10 elastic constants. For those a learned potential proposed how the ions follow a strain.", "known_error": "It reads high. For about 35 chalcogenides, the value at 300 K was a median 1.3 times the measured one, and 1.1 to 2.1 for eight in ten. Such cells' Young's moduli average about 14% under the measured ones, so the speeds are probably a little low.", "longitudinal_and_transverse_speeds_km_per_s": [2.18, 1.2], "at_300_k_w_per_m_k": 0.24, "at_high_temperature_w_per_m_k": 0.25}, "thermodynamics": {"method": "Our harmonic sums over the same r²SCAN+rVV10 modes of our DFT code, at constant volume.", "known_error": "They weren't checked against measurements. They leave out anharmonicity, expansion, the glass transition and the configurational entropy.", "heat_capacity_j_per_g_k": {"100 K": 0.192, "150 K": 0.224, "200 K": 0.239, "250 K": 0.247, "300 K": 0.251, "400 K": 0.256, "500 K": 0.259, "600 K": 0.26}, "vibrational_entropy_at_300_k_j_per_k_and_mole_of_atoms": 43.7, "zero_point_energy_mev_per_atom": 24.3}, "vibrations": {"method": "Our sums over the same harmonic r²SCAN+rVV10 modes and Allen–Feldman diffusivities of our DFT code, with the cells pooled. A participation ratio is 1 where all atoms share a mode's energy equally.", "known_error": "They weren't checked against measurements. In four cells of various glasses, VASP's wavenumbers agreed within about 5 cm⁻¹ (root mean square). So small a cell describes the lowest band poorly, and overstates a localised mode's participation ratio.", "columns": ["per cent of the modes", "their mean diffusivity in mm²/s", "per cent of the conductivity at 300 K", "their mean participation ratio at Γ", "per cent of the infrared intensity at Γ, by the Born charges of cells 1, 4, 5 and 6"], "by_wavenumber_per_cm": {"0 to 20": [3.0, 0.452, 13.4, 0.32, 0.5], "20 to 40": [9.9, 0.259, 25.4, 0.43, 2.0], "40 to 60": [12.5, 0.182, 22.5, 0.43, 2.9], "60 to 80": [13.1, 0.135, 17.4, 0.42, 4.8], "80 to 100": [11.2, 0.093, 10.1, 0.39, 5.0], "100 to 120": [6.4, 0.061, 3.7, 0.29, 5.0], "120 to 140": [4.3, 0.033, 1.3, 0.2, 5.7], "140 to 160": [4.1, 0.017, 0.7, 0.11, 4.2], "160 to 180": [6.1, 0.018, 1.0, 0.12, 4.5], "180 to 200": [3.7, 0.01, 0.4, 0.07, 3.3], "200 to 220": [3.6, 0.008, 0.3, 0.06, 5.4], "220 to 240": [5.0, 0.013, 0.6, 0.08, 13.0], "240 to 260": [5.8, 0.029, 1.5, 0.13, 24.5], "260 to 280": [5.2, 0.021, 0.9, 0.12, 11.2], "280 to 300": [4.3, 0.019, 0.7, 0.11, 4.8], "300 to 320": [1.7, 0.008, 0.1, 0.07, 3.0], "320 to 340": [0.1, 0.001, 0.0, 0.05, 0.4]}}, "dielectric_response": {"method": "Perturbation theory in r²SCAN+rVV10 by our DFT code, on one shifted k-point, with the ions' part from the harmonic modes at Γ. One soft mode can dominate that part in a cell, so these are medians over cells 1, 4, 5 and 6.", "known_error": "These weren't checked against measurements, and defect levels in a quenched cell's gap can inflate them. In 99 chalcogenide cells the electronic constant was a median 6% above that of a method in VASP, and the static one 9%. In cells 1, 4, 5 and 6, the program warned that the k-points may be too few for this response.", "electronic_dielectric_constant": 9.66, "static_dielectric_constant": 17.1, "mean_born_charges_e": {"Ge": 2.35, "Se": -1.47, "Te": -0.14}}, "run_times": ["r²SCAN+rVV10 relaxation, perturbation theory with a field and Allen–Feldman sums in our DFT code, 4 runs (100 atoms): 2,606 to 2,952 s each on 16 vCPUs (AMD EPYC).", "r²SCAN+rVV10 relaxation, perturbation theory and Allen–Feldman sums in our DFT code, 2 runs (100 atoms): 1,085 to 2,793 s each on 16 vCPUs (AMD EPYC)."]}